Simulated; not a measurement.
{"formula": "C4H11N2O6P", "space_group": "P2_1", "property": "electric field gradients and quadrupole couplings", "method": {"name": "r²SCAN+rVV10", "program": "dft", "known_error": "In our tests on 74 crystals, 83 quadrupole couplings of various elements lay typically 10% from the measured ones, and within 25% four times in five, though small ones can be far off."}, "notes": ["The gradients are for atoms at rest. Vzz is the tensor's principal value of largest size. A coupling is the size of eQVzz/h, for the isotope's tabulated quadrupole moment Q (Stone, IAEA, INDC(NDS)-0833, 2021). A site's number counts its element's sites in the structure's order.", "Our tests had no ²H, and no ¹⁴N in a molecule. Where water or a CH₃, NH₃ or NH₄ group turns, a measured coupling is an average, and can be far smaller.", "The remaining notes are on the crystal's structure and ground state.", "In a crystal of molecules, the gap in r²SCAN+rVV10 was typically 35 to 45% narrower than by G₀W₀ in our tests."], "structure": {"cell": {"a": 8.915, "b": 4.891, "c": 10.003, "beta": 91.61}, "sites": [["C", "2a", 0.0134, -0.0153, 0.1651], ["C", "2a", 0.1225, 0.6049, 0.6394], ["C", "2a", 0.1554, 0.1485, 0.1892], ["C", "2a", 0.2215, 0.5, 0.531], ["H", "2a", 0.0434, 0.7973, 0.1128], ["H", "2a", 0.0625, 0.6008, 0.9009], ["H", "2a", 0.0855, 0.2109, 0.6975], ["H", "2a", 0.1533, 0.4028, 0.4523], ["H", "2a", 0.246, 0.8575, 0.4152], ["H", "2a", 0.2848, 0.4105, 0.1023], ["H", "2a", 0.299, 0.3471, 0.5726], ["H", "2a", 0.3239, 0.1739, 0.8578], ["H", "2a", 0.3618, 0.8389, 0.5497], ["H", "2a", 0.3927, 0.6456, 0.4126], ["H", "2a", 0.4082, 0.6546, 0.9425], ["P", "2a", 0.4409, 1.0071, 0.815], ["O", "2a", 0.1005, 0.8515, 0.6569], ["O", "2a", 0.184, 0.3073, 0.0878], ["O", "2a", 0.2348, 0.1302, 0.2903], ["O", "2a", 0.3898, 0.705, 0.8464], ["O", "2a", 0.4203, 0.582, 0.1011], ["O", "2a", 0.4533, 0.0347, 0.6657], ["N", "2a", 0.0604, 0.4107, 0.7141], ["N", "2a", 0.3092, 0.724, 0.4735]], "relaxed_in": "r²SCAN+rVV10", "starting_structure": "a measured one from the Crystallography Open Database"}, "values": {"sites": {"C1": {"Vzz_1e21_V_per_m2": 2.7, "asymmetry": 0.38}, "C2": {"Vzz_1e21_V_per_m2": 3.68, "asymmetry": 0.37}, "C3": {"Vzz_1e21_V_per_m2": 3.95, "asymmetry": 0.69}, "C4": {"Vzz_1e21_V_per_m2": 3.43, "asymmetry": 0.36}, "H1": {"Vzz_1e21_V_per_m2": 2.7, "asymmetry": 0.08, "isotope": "2H", "quadrupole_coupling_size_MHz": 0.187, "highest_NQR_line_MHz": 0.144}, "H2": {"Vzz_1e21_V_per_m2": 2.72, "asymmetry": 0.08, "isotope": "2H", "quadrupole_coupling_size_MHz": 0.188, "highest_NQR_line_MHz": 0.145}, "H3": {"Vzz_1e21_V_per_m2": 3.13, "asymmetry": 0.21, "isotope": "2H", "quadrupole_coupling_size_MHz": 0.217, "highest_NQR_line_MHz": 0.174}, "H4": {"Vzz_1e21_V_per_m2": 2.65, "asymmetry": 0.09, "isotope": "2H", "quadrupole_coupling_size_MHz": 0.183, "highest_NQR_line_MHz": 0.141}, "H5": {"Vzz_1e21_V_per_m2": 2.74, "asymmetry": 0.04, "isotope": "2H", "quadrupole_coupling_size_MHz": 0.189, "highest_NQR_line_MHz": 0.144}, "H6": {"Vzz_1e21_V_per_m2": 1.71, "asymmetry": 0.18, "isotope": "2H", "quadrupole_coupling_size_MHz": 0.118, "highest_NQR_line_MHz": 0.094}, "H7": {"Vzz_1e21_V_per_m2": 2.5, "asymmetry": 0.1, "isotope": "2H", "quadrupole_coupling_size_MHz": 0.173, "highest_NQR_line_MHz": 0.134}, "H8": {"Vzz_1e21_V_per_m2": 1.71, "asymmetry": 0.02, "isotope": "2H", "quadrupole_coupling_size_MHz": 0.118, "highest_NQR_line_MHz": 0.089}, "H9": {"Vzz_1e21_V_per_m2": 2.2, "asymmetry": 0.08, "isotope": "2H", "quadrupole_coupling_size_MHz": 0.152, "highest_NQR_line_MHz": 0.117}, "H10": {"Vzz_1e21_V_per_m2": 2.2, "asymmetry": 0.04, "isotope": "2H", "quadrupole_coupling_size_MHz": 0.152, "highest_NQR_line_MHz": 0.116}, "H11": {"Vzz_1e21_V_per_m2": 2.71, "asymmetry": 0.12, "isotope": "2H", "quadrupole_coupling_size_MHz": 0.187, "highest_NQR_line_MHz": 0.146}, "P": {"Vzz_1e21_V_per_m2": 3.84, "asymmetry": 0.26}, "O1": {"Vzz_1e21_V_per_m2": -14.3, "asymmetry": 0.39, "isotope": "17O", "quadrupole_coupling_size_MHz": 8.83, "highest_NQR_line_MHz": 2.58}, "O2": {"Vzz_1e21_V_per_m2": 11.8, "asymmetry": 0.01, "isotope": "17O", "quadrupole_coupling_size_MHz": 7.3, "highest_NQR_line_MHz": 2.19}, "O3": {"Vzz_1e21_V_per_m2": -13.6, "asymmetry": 0.2, "isotope": "17O", "quadrupole_coupling_size_MHz": 8.42, "highest_NQR_line_MHz": 2.51}, "O4": {"Vzz_1e21_V_per_m2": 11.1, "asymmetry": 0.78, "isotope": "17O", "quadrupole_coupling_size_MHz": 6.87, "highest_NQR_line_MHz": 1.88}, "O5": {"Vzz_1e21_V_per_m2": 7.82, "asymmetry": 0.36, "isotope": "17O", "quadrupole_coupling_size_MHz": 4.84, "highest_NQR_line_MHz": 1.42}, "O6": {"Vzz_1e21_V_per_m2": 7.81, "asymmetry": 0.21, "isotope": "17O", "quadrupole_coupling_size_MHz": 4.83, "highest_NQR_line_MHz": 1.44}, "N1": {"Vzz_1e21_V_per_m2": -7.64, "asymmetry": 0.4, "Vzz_axis": "at 85° to the line to its nearest atom, an H", "isotope": "14N", "quadrupole_coupling_size_MHz": 3.78, "highest_NQR_line_MHz": 3.21}, "N2": {"Vzz_1e21_V_per_m2": 3.2, "asymmetry": 0.25, "Vzz_axis": "towards a neighbouring C", "isotope": "14N", "quadrupole_coupling_size_MHz": 1.58, "highest_NQR_line_MHz": 1.29}}}, "ground_state": {"method": "r²SCAN+rVV10", "program": "dft", "energy_above_hull_meV_per_atom": 155, "magnetic_order": "none"}, "notes_on_the_results": {"notes": ["By Löwdin's projections, N1's p orbital along the axis of Vzz holds 1.61 electrons, and the two across it 1.24 each on average; N2's p orbital along the axis of Vzz holds 1.25 electrons, and the two across it 1.43 each on average. These counts move charge from anions to cations, so they compare only between sites with like neighbours, and to about 0.03 electron. In our tests such counts followed large changes of a gradient, but not always those of about 10%.", "The remaining notes are on the crystal's structure and ground state.", "Its volume ends 5% smaller than in the measured structure from which it began. The calculation leaves out thermal and zero-point expansion."]}, "run_times": {"this_property": ["r²SCAN+rVV10 single point with electric field gradients (48 atoms, 90 k-points): 15 s on 16 vCPUs (AMD EPYC).", "r²SCAN+rVV10 single point (48 atoms, 90 k-points): 29 s on 16 vCPUs (AMD EPYC).", "Together these used 12 vCPU-minutes."]}}